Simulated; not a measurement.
{"formula": "GeV4Se8", "space_group": "I-4m2", "property": "orbital make-up of the electronic states", "method": {"name": "r²SCAN, with Löwdin's projections of the states", "program": "our DFT code", "known_error": "In our tests on 61 crystals, our DFT code and VASP agreed within 0.05 eV on a centre and 1 point on a share nine times in ten, but another choice of orbitals often changes a share by 10 to 60% of itself, and typically moves a centre by 0.1 eV, or by 0.3 for an early metal's d and 0.7 for a metal's p."}, "notes": ["Our DFT code projects the states on free atoms' orbitals, made orthogonal by Löwdin's method, and our own script averages over energy, so counts and shares are approximate.", "A shell's centre is the mean energy of the middle 80% of its filled states, over all its element's atoms, and its marks are the means around their 10% and 90% points. Its count includes its share of the bonds, so a formally empty shell has one too.", "Energies are from the Fermi level, and states are counted down to −17 eV. A shell may have gaps between its marks, so its centre is a mean and needn't be a level. Weight in a distant band can pull a mark far out, and the centre too.", "Densities of states are of both spins, and are converged to about 5%, except beside narrow peaks and in dips. Those at the Fermi level are averaged over about 0.1 eV, so beside a steep edge they take in its tail.", "The rest of the states lies in shells that aren't named, such as most elements' outer s, or in no orbital, as between the atoms. Most metals' empty p shells aren't projected on, so their neighbours' counts and shares take in part of that weight.", "These states are calculated without spin–orbit coupling, which would split Se 4p.", "The remaining notes are on the crystal's structure and ground state.", "Without a U, r²SCAN can turn an insulating sulfide or selenide with moments into a metal, as r²SCAN did GaV₄S₈ in our tests, though most such metals had no gap in HSE06 either.", "r²SCAN can give a metal moments that are too large, or that the real one lacks, and can choose the wrong order."], "values": {"filled_shells": {"Ge 4s": {"electrons_per_atom": 1.4, "centre_eV": -9.7, "lower_mark_eV": -14.7, "upper_mark_eV": -4.5}, "Ge 4p": {"electrons_per_atom": 2.1, "centre_eV": null, "lower_mark_eV": null, "upper_mark_eV": -2.2}, "V 3d": {"electrons_per_atom": 3.7, "centre_eV": -1.92, "lower_mark_eV": -4.8, "upper_mark_eV": -0.3}, "Se 4p": {"electrons_per_atom": 4.5, "centre_eV": -3.29, "lower_mark_eV": -5.3, "upper_mark_eV": -1.6}}, "states_at_the_fermi_level_per_eV_per_atom": null, "mean_states_per_eV_per_atom_in_ranges_from_the_fermi_level": {"−1.5 to 0 eV": 0.49, "−0.3 to 0 eV": 0.49, "0 to 0.3 eV": 0.2, "0 to 1.5 eV": 0.42}, "shares_at_the_fermi_level_percent": {"V 3d": 79, "Se 4p": 14, "Ge 4s": 2, "Ge 4p": 2, "the rest": 3}, "states_at_the_fermi_level_per_eV_per_atom_of_its_element": null}, "structure": {"cell": {"a": 7.421, "c": 10.172}, "sites": [["Ge", "2a", 0, 0, 0], ["V", "8i", 0.2261, 0, 0.3982], ["Se", "8i", 0.244, 0, 0.6343], ["Se", "8i", 0.2742, 0, 0.1343]], "relaxed_in": "r²SCAN", "starting_structure": "a calculated one from the Materials Project"}, "ground_state": {"method": "r²SCAN", "program": "our DFT code", "energy_above_hull_meV_per_atom": 0, "magnetic_order": "ferromagnetic", "kind_of_order_is_decided_in_this_method": false}, "notes_on_the_results": {"notes": ["Part of Ge 4p lies far down, among the s bands, which pull its lower mark down to −13.7 eV, and can pull its centre too, which comes out at −5.95 eV, so neither is given as a value.", "No value is given for the states at the Fermi level, since the states vary too steeply with energy there for an average to describe them.", "Within 1.5 eV of the Fermi level the density of states, per eV and atom and averaged over about 0.1 eV, is highest (0.86) at −0.90 eV. It stays above half of that from −1.13 to −0.48 eV. Within 1.5 eV of the Fermi level it is lowest (0.089) at −0.30 eV.", "The remaining notes are on the crystal's structure and ground state.", "The starting structure has space group R3m with 13 atoms in the primitive cell.", "The search for the ground state also went on from the structure and moments of another calculation of this crystal, which had ended lower than its usual starts, and whose times aren't counted here. That calculation began from its own structure, in space group F-43m, which may have been a measured one."]}, "run_times": {"this_property": ["Our DFT code, r²SCAN single point with density of states (13 atoms, 7×7×7 k-mesh, 13×13×13 k-mesh for the density of states, spin-polarised): 14 min on 4 vCPUs (Intel Xeon)."]}}